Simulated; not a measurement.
{"formula": "SrAsSe3", "space_group": "P2_1/c", "property": "band gap", "method": {"name": "HSE06, without phonons or spin–orbit coupling, but for the values that name the coupling", "program": "dft", "known_error": "In our tests on 150 semiconductors to which it gave 1 to 4 eV, HSE06 missed the measured gap by 0.3 eV on average, and was up to about 1 eV too narrow in ionic ones."}, "notes": ["HSE06's band edges were sought on its k-mesh, at points where the ground state's bands lie at or near their edges, and where its own levels pointed to a narrower gap. So a place that symmetry doesn't fix is usually taken from those bands, and is only rough.", "Coordinates of k are in the reciprocal axes of the conventional cell."], "caution": "The crystal's structure or ground state is in some doubt; see the notes after the results.", "values": {"band_gap_eV": 2.37, "gap_type": "indirect", "valence_top_at": "near k = (0.35, 0.03, −0.26)", "conduction_bottom_at": "zone-boundary point k = (0.5, 0, 0)", "least_direct_gap_eV": 2.5, "least_direct_gap_at": "zone-boundary point k = (0.5, 0, 0)", "band_gap_with_spin_orbit_eV": 2.36}, "structure": {"cell": {"a": 7.15, "b": 7.925, "c": 11.93, "beta": 124.54}, "sites": [["Sr", "4e", 0.2142, 0.1125, 0.2521], ["As", "4e", 0.1375, 0.6118, 0.07], ["Se", "4e", 0.1046, 0.1867, 0.9411], ["Se", "4e", 0.2872, 0.7081, 0.9533], ["Se", "4e", 0.3939, 0.0107, 0.7782]], "relaxed_in": "r²SCAN+rVV10", "starting_structure": "a calculated one from the Alexandria database"}, "ground_state": {"method": "r²SCAN+rVV10", "program": "dft", "energy_above_hull_meV_per_atom": 13, "band_gap_eV": 1.8, "magnetic_order": "none"}, "notes_on_the_results": {"notes": ["At their nearest, the two edges' k-points lie 0.29 Å⁻¹ apart.", "The gap with spin–orbit coupling is HSE06's, less the 0.01 eV that the coupling takes from the gap in r²SCAN on this structure.", "The remaining notes are on the crystal's structure and ground state.", "The crystal lies 13 meV per atom above another structure of this formula, one built by analogy with a form of SrSbSe₃, in space group P2_12_12_1."]}, "run_times": {"this_property": ["HSE06 single point with band energies (20 atoms, 24 k-points, bands at 5 k-points): 65 s on 32 vCPUs (Intel Xeon).", "r²SCAN single point (20 atoms, 24 k-points): 25 s on 4 vCPUs (AMD EPYC).", "r²SCAN single point (20 atoms, 72 k-points): 17 s on 16 vCPUs (AMD EPYC).", "r²SCAN single point with band energies, 3 runs (20 atoms, 24 k-points): from 17 s (bands at 30 k-points) to 27 s (bands at 36 k-points) on 16 vCPUs (AMD EPYC), summing to 67 s.", "r²SCAN+SOC single point with band energies (20 atoms, 24 k-points, with a search for the band edges over many further k-points): 25 s on 16 vCPUs (AMD EPYC).", "Together these used 65 vCPU-minutes.", "Of these, the runs added for a study of the band edges with spin–orbit coupling (methods run: r²SCAN, r²SCAN+SOC) used 31 vCPU-minutes.", "A calculation may also rest on runs that weren't added for it."]}}